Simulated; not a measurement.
{"formula": "RbYO2", "space_group": "R-3m", "property": "point defect", "of": {"defect": "Zr on Y's site"}, "method": {"name": "HSE06 supercell at one k-point, with the atoms held where r²SCAN left them after a search in PBEsol, and corrected for its size", "program": "VASP 6.6.1, with our DFT code for the band gap and the permittivities, and pydefect 0.10.1 for the correction"}, "notes": ["Charges from +1 to −1 were calculated, in a supercell of 48 atoms whose images lie 9.7 Å apart. There, at one mean-value k-point, away from Γ, VASP relaxed nine defect structures with PBEsol, and then, with r²SCAN, the best at each charge that the defect held. A relaxation stops, often at its first step in the second functional, once it is predicted to gain under 4 meV more in the first or 8 meV in the second, and that gain is counted. One that runs out of steps may have up to 50 meV left. The size correction (after Kumagai and Oba) uses a static permittivity of 9.9 to 16.1 by axis.", "Only the nearest neighbours are listed, so longer bonds may be left out.", "The remaining notes are on the crystal's structure and ground state.", "The gap in r²SCAN is typically 20 to 30% too narrow, by our tests."], "caution": "Some of these results are doubtful; see the notes after them.", "values": {"host_band_gap_eV": 5.16, "stable_charges": [1, 0], "further_charges_may_be_stable": true, "transition_levels": [{"charges": "+1/0", "above_valence_band_eV": null, "below_conduction_band_eV": null}]}, "structure": {"cell": {"a": 3.482, "c": 19.517}, "sites": [["Rb", "3a", 0, 0, 0], ["Y", "3b", 0, 0, 0.5], ["O", "6c", 0, 0, 0.2253]], "relaxed_in": "r²SCAN", "starting_structure": "a calculated one from the Materials Project"}, "ground_state": {"method": "r²SCAN", "program": "our DFT code", "energy_above_hull_meV_per_atom": 0, "magnetic_order": "none"}, "notes_on_the_results": {"notes": ["VASP then ran HSE06 on two of the defect's structures and on the perfect cell, with the atoms held. Those are the states that were stable in r²SCAN or might become so, with any other spin that lay lowest in PBEsol but that neither of the two could hold, and the hybrid hasn't tested any other charge. The valence-band top is the perfect cell's highest level, moved by r²SCAN's step from its k-point to the true top, and the gap of 5.2 eV is HSE06's by our DFT code.", "As the Fermi level rises through the gap, the defect's charge goes from +1 to 0. (+1/0) isn't settled: at a charge of 0, the study in r²SCAN, with self-interaction taken out, traps its electron, and the hybrid binds it less than that study does, and by under 0.6 eV if at all, on a structure from that study. It isn't known whether the defect can turn negative.", "Counting from the valence-band top, the study from r²SCAN's energies, in the same gap, has (+1/0) at 4.60 eV. That study's energy at a charge of 0 isn't plain r²SCAN's, whose self-interaction tends to spread a carrier. The trapped electron's energy is taken from its orbital, as calculated in the same structure without that carrier.", "At a charge of +1, it has 6 O at 2.16 Å, where Y had 6 O at 2.31 Å.", "With self-interaction taken out, the study in r²SCAN traps an electron 0.57 eV from the conduction-band bottom, at a charge of 0. Methods can differ by half an eV or more on such a carrier, even on one structure.", "Where Zr has a partly filled d or f shell, its levels are less sure, since its structures and spins come from semilocal functionals, and a hybrid too can misplace such a shell. At a charge of −1 the extra electrons spread widely from each of the search's usual starting structures that settled in PBEsol, whose conduction band lies too low. So three distorted starting structures were relaxed again at a k-point where that band lies 0.29 eV higher. None gave a settled structure with those electrons localised in the gap. A DX centre isn't ruled out.", "These further numbers aren't settled. A state at a charge of 0 isn't counted, since a carrier is bound less than in r²SCAN with its self-interaction taken out. If it is counted, then by HSE06's own states, at +1 and 0, (+1/0) lies 0.08 eV below the conduction-band bottom.", "No starting structure put a second electron into the first one's distortion, so a state with two may lie lower than any here, which would deepen its level or add one.", "HSE06 often makes so wide a gap too narrow, by a few tenths of an eV or, in the widest, by over 2 eV, so levels may lie further from one edge or both than is given, and one just inside the true gap may be missed.", "Another form of this crystal is 2 meV per atom lower, so this one may be unstable to a distortion that this supercell can't hold."], "on_the_method": {"known_error": "Twenty donors' levels were 0.13 eV from measured ones on average, but the eight deeper than 0.1 eV were 0.3 off and the worst 1.2."}}, "run_times": {"this_property": ["Our DFT code, r²SCAN single point (4 atoms, 196 k-points): 5 s on 4 vCPUs (AMD EPYC).", "Our DFT code, HSE06 single point with band energies (4 atoms, 81 k-points, bands at 2 k-points): 13 s on 16 vCPUs (AMD EPYC).", "Our DFT code, r²SCAN single point with band energies (4 atoms, 432 k-points, bands at 4 k-points): 6 s on 4 vCPUs (AMD EPYC).", "Our DFT code, r²SCAN DFPT Γ-point phonons, permittivity and Born charges with their ground state (4 atoms, 196 k-points, further k-points of its own for the field's response): 11 s on 4 vCPUs (AMD EPYC 9R45).", "pydefect, finite-size charge corrections, 13 runs: 2 to 3 s each on 4 vCPUs, summing to 28 s.", "Its runs, timed or not, include those on the perfect crystal, and the semilocal search for the defect's structures."]}}